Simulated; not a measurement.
{"formula": "ScNiSn", "space_group": "P-62m", "property": "dilute substitutional solute", "of": {"solute": "Cu"}, "method": {"name": "r²SCAN supercell, relaxed in a fixed cell and corrected for its strain", "program": "dft", "known_error": "In pure non-magnetic metals, plain r²SCAN missed 22 measured heats of solution by 0.13 eV on average and up to 0.5, 32 changes of volume by 0.6 Å³ and up to 3.8, with transition metals' the worst, and 18 bindings with a vacancy by 0.07 eV and up to 0.2, and all three heats at saturation were 0.3 to 0.7 eV too high; no compound was checked."}, "notes": ["One atom of Cu took the place of one of Ni or Sn or Sc in a supercell of 54 atoms that repeats every 10.1 Å, and the atoms were relaxed in the fixed cell. Each of four unlike sites was calculated.", "An element's sites are numbered in the order in which the structure lists them.", "The values leave out spin–orbit coupling."], "structure": {"cell": {"a": 7.188, "c": 3.529}, "sites": [["Sc", "3f", 0.396, 0, 0], ["Ni", "1a", 0, 0, 0], ["Ni", "2d", "1/3", "2/3", 0.5], ["Sn", "3g", 0.7297, 0, 0.5]], "relaxed_in": "r²SCAN", "starting_structure": "a calculated one from the Materials Project"}, "values": {"replaces": "Ni", "site": ["Ni", "2d", "1/3", "2/3", 0.5], "heat_of_solution_from_its_element_eV": -0.18, "chemical_potential_of_the_replaced_atom_for_that_heat_from_its_element_eV": -0.55, "heat_of_solution_at_saturation_eV": 0.25, "change_of_volume_Å3_per_solute_atom": 2.6}, "ground_state": {"method": "r²SCAN", "program": "dft", "energy_above_hull_meV_per_atom": 0, "magnetic_order": "none"}, "notes_on_the_results": {"notes": ["Its heat of solution on Ni2 is −0.18 eV, counted from fcc Cu (space group Fm-3m), so dissolving it gives off heat. That is for the growth of the host that favours the solute most, with a chemical potential, counted from the element at 0 K, of −0.55 eV for Ni, in equilibrium with solid ScSn (structure by analogy). The heat would be 0.18 eV on Ni1, 0.71 eV on Sn and 1.20 eV on Sc, in the growth that favours each. So those differences needn't be site preferences. The Cu prefers the site of Ni2 to that of Sn by 1.36 eV where the host is grown poorest in Ni, the site of Ni2 to that of Sn by 0.87 eV where it is poorest in Sn, and the site of Ni2 to that of Sn by 1.33 eV where it is poorest in Sc. At saturation the heat on Ni2 is 0.25 eV, with chemical potentials, counted from the elements at 0 K, of −0.41 eV for Cu and −0.53 eV for Ni, in equilibrium with solid ScCuSn (structure by analogy). That heat depends on how stable solid ScCuSn really is, for which only a predicted structure was used. The higher the heat at saturation, the less dissolves.", "With the Cu on Ni2, relaxing moves the nearest atoms: 3 Sn by 0.02 Å outwards; 6 Sc by 0.06 Å outwards on average. The Cu ends 0.29 Å off the site, and as nearest neighbours has 3 Sn at 2.68 Å, 6 Sc at 2.75 to 3.03 Å and 1 Ni at 2.95 Å. By the cell's stress and the host's bulk modulus, each atom of Cu would swell the crystal by 2.6 Å³, or 15% of a mean atom's volume. The solute is set against the supercell relaxed without it, which lies 0.08 eV under the undistorted crystal. The Cu has next to no moment.", "On Ni1 the Cu would change the volume by +3.5 Å³, and has 6 Sn at 2.67 Å and 3 Sc at 2.86 Å. On Sn it would change the volume by −7.5 Å³, and has 4 Ni at 2.63 to 2.67 Å and 6 Sc at 2.77 to 2.97 Å. On Sc it would change the volume by −2.7 Å³, ends 0.94 Å off the site, and has 2 Ni at 2.49 Å, 4 Sn at 2.70 to 2.92 Å and 1 Sc at 2.91 Å.", "No site between the atoms was calculated. Each cell was relaxed again after the Cu had been pushed 0.3 Å off its place, so that no symmetry could hold it. That lowered the cell's energy by 0.17 eV for the lone Cu on Ni2, 0.15 eV for the lone Cu on Ni1 and 0.13 eV for the lone Cu on Sc, and the results above are for those forms. A lower form may still have been missed. Zero-point motion and the entropy of vibrations are left out."]}, "run_times": {"this_property": ["Choice of a supercell: 2 s on 16 vCPUs (Intel Xeon).", "r²SCAN single point, 20 runs: from 38 s (9 atoms, 1,050 k-points) to 6.0 min (54 atoms, 175 k-points) on 16 vCPUs (AMD EPYC), summing to 55 min.", "r²SCAN relaxation in a fixed cell, 15 runs (54 atoms, 3×3×3 k-mesh): from 33 s (4 steps) to 3.4 min (10 steps) on 16 vCPUs (AMD EPYC), summing to 23 min.", "Together these used 21 vCPU-hours.", "Its runs, timed or not, include those on the perfect crystal, but not any shared ones behind its elements' energies and its competing phases."]}}